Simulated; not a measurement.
{"formula": "AgMn(SeO4)2", "space_group": "P-1", "property": "effective masses", "method": {"name": "r²SCAN without spin–orbit coupling or phonons, as the bare bands' conductivity masses, averaged over each edge's carriers at 300 K", "program": "The DFT code and BoltzTraP2 26.3.1"}, "notes": ["A carrier's mass is the harmonic mean over directions.", "The distance to the next band is the least at one k-point, among the states within 0.1 eV of the edge.", "The moments are held in their order, which a real crystal may have lost at 300 K. Another order, even of nearly the same energy, can halve or double a heavy mass.", "The remaining notes are on the crystal's structure and ground state.", "r²SCAN can choose the wrong magnetic order, or give one to a crystal that really has none."], "caution": "Some of these results are doubtful; see the notes after them.", "values": {"electron_mass_mₑ": 13, "electron_masses_by_direction_mₑ": {"at 13° from [011]": 6.6, "at 10° from the normal to the bc plane": 19, "at 29° from [11−1]": 38}, "electron_density_of_states_mass_mₑ": 9.8, "effective_density_of_conduction_states_at_300_K_per_cm3": 7.7e+20, "distance_to_the_next_conduction_band_of_its_spin_eV": 1.08, "hole_mass_mₑ": 5.6, "hole_masses_by_direction_mₑ": {"at 11° from [1−11]": 3.2, "at 13° from b": 5.2, "at 25° from [10−1]": 29}, "hole_density_of_states_mass_mₑ": 6.1, "effective_density_of_valence_states_at_300_K_per_cm3": 3.8e+20, "distance_to_the_next_valence_band_of_its_spin_eV": 0.63}, "structure": {"cell": {"a": 4.806, "b": 4.879, "c": 7.811, "alpha": 75.79, "beta": 73.01, "gamma": 62.22}, "sites": [["Ag", "1a", 0, 0, 0], ["Mn", "1h", 0.5, 0.5, 0.5], ["Se", "2i", 0.2299, 0.2437, 0.2639], ["O", "2i", 0.1191, 0.4701, 0.6538], ["O", "2i", 0.2207, 0.9021, 0.3282], ["O", "2i", 0.3061, 0.3191, 0.0458], ["O", "2i", 0.4782, 0.7564, 0.6601]], "relaxed_in": "r²SCAN", "starting_structure": "a calculated one from the Alexandria database"}, "ground_state": {"method": "r²SCAN", "program": "dft", "energy_above_hull_meV_per_atom": 94, "magnetic_order": "antiferromagnetic"}, "notes_on_the_results": {"notes": ["The gap of these bands, 1.16 eV, is well under HSE06's, 3.01, but HSE06 can overstate the gaps of such compounds, so either may be the nearer.", "The magnetic cell is twice as large as the crystal's primitive cell. That folds the bands, so the next band can be the same one, brought from another wavevector.", "The remaining notes are on the crystal's structure and ground state.", "The crystal's relaxation began in space group R-3 with 12 atoms in the primitive cell, and didn't keep that symmetry.", "Without a U, the gap in r²SCAN of a compound with moments on an open d shell can be several times too narrow."], "on_the_method": {"known_error": "We have no test on magnets or on bands as narrow as its electrons' and holes', whose masses depend strongly on the functional, and whose real carriers often hop as small polarons."}}, "run_times": {"this_property": ["r²SCAN single point with band energies, 4 runs (24 atoms, 128 k-points, spin-polarised): from 34 s (bands at 101 k-points) to 72 s (bands at 320 k-points) on 16 vCPUs (AMD EPYC), summing to 3.7 min.", "BoltzTraP2, band interpolation and Boltzmann transport (24 atoms, 4 bands, 358 irreducible k-points): 4 s on 4 vCPUs (AMD EPYC).", "Together these used 60 vCPU-minutes."]}}